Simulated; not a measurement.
{"formula": "Sc2AgAu", "space_group": "P4/mmm", "property": "Bader charges", "method": {"name": "r²SCAN, with Bader's analysis of the density", "program": "our DFT code", "known_error": "In our tests on over 100 crystals, our DFT code's and VASP's mean charges of an element differed by 0.01 e in the median, and by about 0.3 e at most, in perchlorates, where our DFT code's match a calculation with all the electrons."}, "notes": ["A Bader charge is not an oxidation state: in a salt it's usually smaller, and in an alloy it also counts how the atoms share the space.", "Our own script averages the atoms' charges, and gives any maximum of the density on a bond between two like atoms of a non-metal or metalloid to those atoms.", "Electrons between the atoms, as in an electride, count as an atom's unless the density has a maximum there.", "The values leave out spin–orbit coupling."], "structure": {"cell": {"a": 4.793, "c": 3.408}, "sites": [["Sc", "2e", 0, 0.5, 0.5], ["Ag", "1a", 0, 0, 0], ["Au", "1c", 0.5, 0.5, 0]], "relaxed_in": "r²SCAN", "starting_structure": "a calculated one from the Open Quantum Materials Database"}, "values": {"mean_charges_e": {"Sc": 1.61, "Ag": -1.35, "Au": -1.86}, "mean_basin_volumes_Å3": {"Sc": 11.5, "Ag": 25.9, "Au": 29.4}}, "ground_state": {"method": "r²SCAN", "program": "our DFT code", "energy_above_hull_meV_per_atom": 18, "magnetic_order": "none"}, "run_times": {"this_property": ["Our DFT code, r²SCAN single point with Bader charges (4 atoms, 2,548 k-points): 15 s on 4 vCPUs (AMD EPYC)."]}}